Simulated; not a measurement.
{"formula": "Sr6YSc(BO3)6", "space_group": "R-3", "property": "surface energy and band edges", "of": {"face": "(1 0 -1 1)", "termination": "half a plane of ScO2, with O at 0.35 Å beneath it as cut"}, "method": {"name": "r²SCAN on a slab, with HSE06 for the band edges that are marked so", "program": "dft", "known_error": "In our tests on ten faces, ionisation energies were on average 0.4 eV off in HSE06 and 0.8 in r²SCAN, and up to 1.1 and 1.7 too low (MgO), and seven faces' affinities 0.3 and 0.4 eV off on average, and up to 0.9 and 1.2; the surface energy is untested."}, "notes": ["The band edges are the crystal's own, and leave out the face's states in the gap.", "The cut leaves half of one plane on each side, and a face that ends in a whole plane can have very different values.", "The cut breaks 22.6 Sr–O (2.58 to 2.78 Å), 3.5 Sc–O (2.09 Å) and 1.7 B–O (1.39 Å) bonds per nm², for the two new faces together.", "The slab is bare and stoichiometric. A learned potential (PET-OMat) chose its cut and starting positions, from which r²SCAN relaxed it, with its middle held. A reconstruction may have been missed.", "The remaining notes are on the crystal's structure and ground state.", "The gap in r²SCAN is typically 20 to 30% too narrow, by our tests."], "caution": "Some of these results are doubtful; see the notes after them.", "values": {"surface_energy_J_per_m2": 1.36, "ionisation_energy_eV": 6.9, "electron_affinity_eV": 1.65, "ionisation_energy_hse06_eV": 7.74, "electron_affinity_hse06_eV": 1.19, "gap_at_face_eV": 3.49, "filled_surface_states_above_valence_top_eV": 1.11, "empty_surface_states_below_conduction_bottom_eV": 0.65, "tensile_surface_stress_averaged_over_directions_N_per_m": -0.1, "outer_atoms_move_out_from_slab_middle_A": {"O": {"least": -0.16, "greatest": 0.6}, "Sc": -0.07}}, "structure": {"cell": {"a": 12.253, "c": 9.268}, "sites": [["Sr", "18f", 0.0428, 0.4697, 0.3093], ["Y", "3a", 0, 0, 0], ["Sc", "3b", 0, 0, 0.5], ["B", "18f", 0.0574, 0.1968, 0.2385], ["O", "18f", 0.0022, 0.2626, 0.1901], ["O", "18f", 0.0381, 0.8739, 0.147], ["O", "18f", 0.0499, 0.1641, 0.3829]], "relaxed_in": "r²SCAN", "starting_structure": "a measured one from the Crystallography Open Database", "slab": {"atoms": 192, "thickness_A": 20.9, "surface_cell": {"a": 7.72, "b": 15.36, "gamma": 76.0}}}, "ground_state": {"method": "r²SCAN", "program": "dft", "energy_above_hull_meV_per_atom": 0, "magnetic_order": "none"}, "notes_on_the_results": {"notes": ["Relaxing moves O atoms by up to 1.9 Å, so the values are of a face that has rearranged, and may no longer end as it was cut.", "The face's states suggest that broken B–O bonds are left dangling, and a face that rebonds can have a far lower energy and other band edges.", "Another cut of this face, which the learned potential puts about as low or lower, wasn't calculated to the end or failed a check."]}, "run_times": {"this_property": ["The learned potential PET-OMat, first guess at the structure, which DFT may not use (32 atoms): 12 s on 4 vCPUs (AMD EPYC).", "The learned potential PET-OMat, screening and relaxations of candidate slabs, 6 runs: from 10 s (at most 128 atoms) to 16 min (at most 128 atoms, 12 faces) on 16 vCPUs, summing to 47 min.", "r²SCAN relaxation in a fixed cell, 5 runs (cell with vacuum): from 35 s (64 atoms, 6 k-points, 7 steps) to 4.4 min (192 atoms, 6 k-points, 9 steps) on 16 vCPUs (AMD EPYC), summing to 12 min.", "r²SCAN single point, 10 runs: from 19 s (64 atoms, 24 k-points) to 3.9 min (96 atoms, 49 k-points, cell with vacuum) on 16 vCPUs (AMD EPYC), summing to 13 min.", "r²SCAN single point, 3 runs (32 atoms): from 23 s (30 k-points) to 24 s (36 k-points) on 4 vCPUs (AMD EPYC), summing to 71 s.", "r²SCAN single point with band energies, 2 runs (cell with vacuum): 5.1 min (192 atoms, 6 k-points, bands at 17 k-points) and 5.5 min (256 atoms, 3 k-points, bands at 11 k-points) on 16 vCPUs (AMD EPYC).", "r²SCAN single point with band energies (32 atoms, 3×3×3 k-mesh, bands at 1 k-point): 10 s on 4 vCPUs (AMD EPYC).", "HSE06 single point with band energies (32 atoms, 3×3×3 k-mesh, bands at 1 k-point): 22 s on 16 vCPUs (AMD EPYC).", "HSE06 single point (128 atoms, 2 k-points, cell with vacuum): 2.7 min on 16 vCPUs (AMD EPYC).", "Together these used 23 vCPU-hours.", "These runs were for 4 cuts of its faces together."]}}